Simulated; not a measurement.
{"formula": "AgIn5S8", "space_group": "F-43m", "property": "point defect", "of": {"defect": "Mn on In's site", "site": ["In", "16e", 0.6309, 0.6309, 0.6309]}, "method": {"name": "HSE06 supercell at one k-point, with the atoms held where r²SCAN left them after a search in PBEsol, and corrected for its size", "program": "VASP 6.6.1, with our DFT code for the band gap and the permittivities, and pydefect 0.10.1 for the correction", "known_error": "Twelve levels of V to Ni in five semiconductors, none an oxide or halide, lay 0.2 eV too near the valence band on average and up to 0.75."}, "notes": ["Where Mn has a partly filled d or f shell, its levels are less sure, since its structures and spins come from semilocal functionals, and a hybrid too can misplace such a shell.", "Only the nearest neighbours are listed, so longer bonds may be left out.", "The remaining notes are on the crystal's structure and ground state.", "r²SCAN puts Cu's and Ag's filled d levels too high, so such a compound's gap is typically 0.6 to 1.1 eV too narrow, and can close."], "caution": "Some of these results are doubtful; see the notes after them.", "structure": {"cell": {"a": 10.882}, "sites": [["Ag", "4a", 0, 0, 0], ["In", "4c", 0.25, 0.25, 0.25], ["In", "16e", 0.6309, 0.6309, 0.6309], ["S", "16e", 0.3839, 0.3839, 0.3839], ["S", "16e", 0.8676, 0.8676, 0.8676]], "relaxed_in": "r²SCAN", "starting_structure": "a calculated one from the Materials Project"}, "values": {"host_band_gap_eV": 0.95, "stable_charges": [1, 0, -1], "transition_levels": [{"charges": "+1/0", "above_valence_band_eV": 0.35, "below_conduction_band_eV": 0.59}, {"charges": "0/-1", "above_valence_band_eV": 0.76, "below_conduction_band_eV": 0.19}]}, "ground_state": {"method": "r²SCAN", "program": "our DFT code", "energy_above_hull_meV_per_atom": 0, "magnetic_order": "none"}, "notes_on_the_results": {"notes": ["Charges from +4 to −2 were calculated, in a supercell of 56 atoms whose images lie 10.9 Å apart. There, at one mean-value k-point, away from Γ, VASP relaxed 43 defect structures with PBEsol, and then, with r²SCAN, the best at each charge that the defect held. A relaxation stops, often at its first step in the second functional, once it is predicted to gain under 4 meV more in the first or 8 meV in the second, and that gain is counted. One that runs out of steps may have up to 50 meV left. The size correction (after Kumagai and Oba) uses a static permittivity of 12.8, from our DFT code's perturbation theory with r²SCAN. That functional gives this crystal a direct gap of only 0.51 eV, so the permittivity is a rough one, from a coarse k-mesh that avoids the points of high symmetry. Of two sites it is on the one that is lowest at a charge of +4, by 0.48 eV in PBEsol. Its other charges were started only there, and on another site its levels may differ.", "VASP then ran HSE06 on six of the defect's structures and on the perfect cell, with the atoms held. Those are the states that were stable in r²SCAN or might become so, with any other spin that lay lowest in PBEsol but that neither of the two could hold, and the hybrid hasn't tested any other charge. The valence-band top is the perfect cell's highest level, moved by r²SCAN's step from its k-point to the true top, and the gap of 0.9 eV is HSE06's by our DFT code.", "As the Fermi level rises through the gap, the defect's charge goes from +1 to 0, then −1. (+1/0) lies 0.35 eV above the valence-band top and 0.59 eV below the conduction-band bottom. (0/−1) lies 0.76 eV above the valence-band top and 0.19 eV below the conduction-band bottom.", "Counting from the valence-band top, the study from r²SCAN's energies, in the same gap, has (+1/0) at 0.73 eV.", "At a charge of +1, with three unpaired electrons and 81% of the atoms' spin on one Mn, it has 6 S at 2.36 to 2.54 Å, where In had 6 S at 2.58 to 2.70 Å. At a charge of 0, with four unpaired electrons and 89% of the atoms' spin on one Mn, it has 6 S at 2.38 to 2.65 Å, where In had 6 S at 2.58 to 2.70 Å. At a charge of −1, with five unpaired electrons and 97% of the atoms' spin on one Mn, it has 6 S at 2.53 to 2.66 Å, where In had 6 S at 2.58 to 2.70 Å.", "In HSE06 some of the charge is in a band at a charge of +4, +2 and −2, so those are left out.", "The remaining notes are on the crystal's structure and ground state.", "Learned potentials relaxed some other structures of this formula and put them higher, and DFT didn't calculate them, so one may still be lower."]}, "run_times": {"this_property": ["Our DFT code, r²SCAN single point (14 atoms, 3×3×3 k-mesh): 5 s on 4 vCPUs (AMD EPYC 9R45).", "Our DFT code, HSE06 single point with band energies (14 atoms, 4×4×4 k-mesh, bands at 1 k-point): 77 s on 16 vCPUs (Intel Xeon).", "Our DFT code, HSE06 single point (14 atoms, 4×4×4 k-mesh): 43 s on 16 vCPUs (Intel Xeon).", "Our DFT code, r²SCAN single point with band energies (14 atoms, 4×4×4 k-mesh, bands at 4 k-points): 20 s on 4 vCPUs (Intel Xeon).", "Our DFT code, r²SCAN DFPT permittivity and Born charges with their ground state (14 atoms, 3×3×3 k-mesh): 5.4 min on 4 vCPUs (Intel Xeon).", "Our DFT code, r²SCAN DFPT Γ-point phonons with their ground state (14 atoms, 3×3×3 k-mesh): 10 min on 16 vCPUs (Intel Xeon).", "pydefect, finite-size charge corrections, 49 runs: 2 to 4 s each on 4 vCPUs (Intel Xeon), summing to 1.7 min.", "Its runs, timed or not, include those on the perfect crystal, and the semilocal search for the defect's structures."]}}